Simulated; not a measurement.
{"formula": "ScNi6B4", "space_group": "I-42m", "property": "optical response and colour of a metal", "method": {"name": "r²SCAN", "program": "dft", "known_error": "In our tests on 21 metals, its reflectance near 633 nm missed the measured one by 4 percentage points in the median, but by 19 to 28 in copper, TiN and AuAl₂, and in an earlier test by 38 in VN."}, "notes": ["The spectrum is that of independent particles, without local fields or spin–orbit coupling. The free electrons' damping isn't calculated, but taken as 0.1 eV. The transitions between bands are smeared by 0.1 eV, and their lifetimes, which would smooth peaks and dips, are left out.", "A reflectance is a flat surface's at normal incidence, and the colour is that of its mirror reflection in daylight. They and ε are means over polarisations. The film is free-standing and has that mean ε, and the sunlight is AM1.5G. The sphere is far smaller than the wavelength, and a value for a range is a mean over photon energy.", "The lowest plasmon is taken as the first energy at which ε₁ rises through zero with an ε₂ under 2, or under 5 if that zero is sharp. The strongest peak of energy loss can lie far higher. Over 8 eV ε₁ often grazes zero, so the plasmon can be many eV wide, and another zero could have counted. Its energy hasn't been tested against measurement."], "structure": {"cell": {"a": 5.185, "c": 7.72}, "sites": [["Sc", "2a", 0, 0, 0], ["Ni", "4c", 0, 0.5, 0], ["Ni", "8i", 0.2019, 0.2019, 0.2817], ["B", "8i", 0.1385, 0.1385, 0.5691]], "relaxed_in": "r²SCAN", "starting_structure": "a calculated one from the Alexandria database"}, "values": {"unscreened_plasma_energy_of_free_electrons_eV": 2.52, "least_unscreened_plasma_energy_over_polarisations_eV": 1.79, "polarisation_of_plasmon_and_onset": "across c", "lowest_plasmon_eV": 19.71, "interband_onset_eV": null, "reflectance_percent": {"450 nm": 48, "550 nm": 54, "633 nm": 61, "650 nm": 62}, "permittivity_at_633_nm": {"ε1": -6.8, "ε2": 20}, "interband_ε2": {"0.5 eV": 84, "0.75 eV": 62, "1 eV": 47, "1.25 eV": 42, "1.5 eV": 32, "2 eV": 19, "3 eV": 13, "5 eV": 5.5}, "plasmonic_quality_−ε1/ε2_at_633_nm": 0.35, "colour_CIELAB": {"L*": 79, "a*": 4, "b*": 7, "C*": 8}, "sunlight_absorbed_by_an_opaque_piece_percent": 40, "daylight_through_a_10_nm_film_percent": 28, "width_of_hyperbolic_range_eV": 0.0, "absorption_of_a_small_sphere_in_water_um2_per_um3": {"400 to 700 nm": 17, "700 to 1350 nm": 4.2}, "mean_interband_ε2_from_800_to_2500_nm": 52}, "ground_state": {"method": "r²SCAN", "program": "dft", "energy_above_hull_meV_per_atom": 116, "magnetic_order": "none"}, "notes_on_the_results": {"notes": ["The free electrons' plasma energy is 2.52 eV (2.8 across c and 1.8 along c). The plasmon is given for light polarised across c, where the crystal conducts best. That polarisation's ε₁ first rises through zero at 0.79 eV, but with an ε₂ of 55 that is too damped to count as a plasmon. The lowest zero that is sharp, or has little loss, is the plasmon at 19.71 eV.", "For light polarised across c, the ε₂ of the transitions between bands is already over 1 at 0.3 eV, the lowest energy that is looked at, so no onset is given. A clear window, in which it stays under 1 just above the plasmon, is looked for only where the plasmon lies under 5 eV.", "Between 0.5 and 5 eV, a small sphere of it in water absorbs with its most prominent peak at 4.68 eV, where its cross-section for each volume is 81 μm² per μm³ and ε is −2.1 + 4.7i for the polarisation that absorbs most. The sphere's plasmon needs ε₁ near −3.5 and a small ε₂.", "From 5.39 eV to 5.95 eV, ε₁ is negative for one polarisation and positive for another, and that is the widest of several such stretches. But to count as hyperbolic it has to be larger in size than ε₂ in both, and no such range is 0.05 eV wide. Within that stretch it comes nearest at 5.68 eV, where ε is −0.79 + 5.9i across c and 1.2 + 6.3i along c."]}, "run_times": {"this_property": ["r²SCAN single point with independent-particle optics (11 atoms, 600 k-points, 139 bands, k·p interpolation between the k-points): 3.2 min on 4 vCPUs (Intel Xeon)."]}}